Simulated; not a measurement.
{"formula": "Dy2Si2O7", "space_group": "P-1", "property": "electric field gradients and quadrupole couplings", "method": {"name": "r²SCAN", "program": "our DFT code", "known_error": "In our tests on 74 crystals, 83 quadrupole couplings of various elements lay typically 10% from the measured ones, and within 25% four times in five, though small ones can be far off."}, "notes": ["The gradients are for atoms at rest. Vzz is the tensor's principal value of largest size. A coupling is the size of eQVzz/h, for the isotope's tabulated quadrupole moment Q (Stone, IAEA, INDC(NDS)-0833, 2021). A site's number counts its element's sites in the structure's order.", "Any hyperfine field from the 4f moments of Dy is left out.", "The remaining notes are on the crystal's structure and ground state.", "Dy is calculated as trivalent, with its 4f electrons held in the core, so their moment and levels are left out. Its PAW file is pslibrary's, regenerated with an added f projector that was set by agreement with VASP.", "The gap in r²SCAN is usually too narrow, but the 4f levels that are left out, above all Pr's and Tb's, can really lie inside a wide gap, and make the real one narrower still."], "caution": "Some of these results are doubtful; see the notes after them.", "values": {"sites": {"Dy1": {"Vzz_1e21_V_per_m2": null}, "Dy2": {"Vzz_1e21_V_per_m2": null}, "Dy3": {"Vzz_1e21_V_per_m2": null}, "Dy4": {"Vzz_1e21_V_per_m2": null}, "Si1": {"Vzz_1e21_V_per_m2": -2.82, "asymmetry": 0.78}, "Si2": {"Vzz_1e21_V_per_m2": 2.42, "asymmetry": 0.14}, "Si3": {"Vzz_1e21_V_per_m2": 2.24, "asymmetry": 0.55}, "Si4": {"Vzz_1e21_V_per_m2": 4.87, "asymmetry": 0.35}, "O1": {"Vzz_1e21_V_per_m2": 3.12, "asymmetry": 0.38, "Vzz_axis": "towards a neighbouring Si", "isotope": "17O", "quadrupole_coupling_size_MHz": 1.93, "highest_NQR_line_MHz": 0.564}, "O2": {"Vzz_1e21_V_per_m2": 4.59, "asymmetry": 0.59, "Vzz_axis": "towards a neighbouring Si", "isotope": "17O", "quadrupole_coupling_size_MHz": 2.84, "highest_NQR_line_MHz": 0.804}, "O3": {"Vzz_1e21_V_per_m2": 4.03, "asymmetry": 0.26, "Vzz_axis": "towards a neighbouring Si", "isotope": "17O", "quadrupole_coupling_size_MHz": 2.49, "highest_NQR_line_MHz": 0.739}, "O4": {"Vzz_1e21_V_per_m2": 5.41, "asymmetry": 0.5, "Vzz_axis": "towards a neighbouring Si", "isotope": "17O", "quadrupole_coupling_size_MHz": 3.35, "highest_NQR_line_MHz": 0.961}, "O5": {"Vzz_1e21_V_per_m2": 4.15, "asymmetry": 0.44, "Vzz_axis": "towards a neighbouring Si", "isotope": "17O", "quadrupole_coupling_size_MHz": 2.57, "highest_NQR_line_MHz": 0.744}, "O6": {"Vzz_1e21_V_per_m2": 3.27, "asymmetry": 0.29, "Vzz_axis": "towards a neighbouring Si", "isotope": "17O", "quadrupole_coupling_size_MHz": 2.03, "highest_NQR_line_MHz": 0.598}, "O7": {"Vzz_1e21_V_per_m2": 3.98, "asymmetry": 0.26, "Vzz_axis": "towards a neighbouring Si", "isotope": "17O", "quadrupole_coupling_size_MHz": 2.46, "highest_NQR_line_MHz": 0.729}, "O8": {"Vzz_1e21_V_per_m2": 7.65, "asymmetry": 0.22, "Vzz_axis": "at 27° to its shortest bond (to Si)", "isotope": "17O", "quadrupole_coupling_size_MHz": 4.74, "highest_NQR_line_MHz": 1.41}, "O9": {"Vzz_1e21_V_per_m2": 5.23, "asymmetry": 0.88, "Vzz_axis": "towards a neighbouring Si", "isotope": "17O", "quadrupole_coupling_size_MHz": 3.24, "highest_NQR_line_MHz": 0.874}, "O10": {"Vzz_1e21_V_per_m2": 4.41, "asymmetry": 0.6, "Vzz_axis": "at 14° to its shortest bond (to Si)", "isotope": "17O", "quadrupole_coupling_size_MHz": 2.73, "highest_NQR_line_MHz": 0.772}, "O11": {"Vzz_1e21_V_per_m2": 4.97, "asymmetry": 0.26, "Vzz_axis": "towards a neighbouring Si", "isotope": "17O", "quadrupole_coupling_size_MHz": 3.07, "highest_NQR_line_MHz": 0.91}, "O12": {"Vzz_1e21_V_per_m2": 5.06, "asymmetry": 0.5, "Vzz_axis": "towards a neighbouring Si", "isotope": "17O", "quadrupole_coupling_size_MHz": 3.13, "highest_NQR_line_MHz": 0.9}, "O13": {"Vzz_1e21_V_per_m2": 6.64, "asymmetry": 0.91, "Vzz_axis": "at 28° to its shortest bond (to Si)", "isotope": "17O", "quadrupole_coupling_size_MHz": 4.11, "highest_NQR_line_MHz": 1.1}, "O14": {"Vzz_1e21_V_per_m2": 5.02, "asymmetry": 0.23, "Vzz_axis": "towards a neighbouring Si", "isotope": "17O", "quadrupole_coupling_size_MHz": 3.11, "highest_NQR_line_MHz": 0.922}}}, "structure": {"cell": {"a": 6.6, "b": 6.626, "c": 12.009, "alpha": 94.34, "beta": 89.02, "gamma": 88.16}, "sites": [["Dy", "2i", 0.0503, 0.1735, 0.3846], ["Dy", "2i", 0.1167, 0.4097, 0.1415], ["Dy", "2i", 0.325, 0.6731, 0.3908], ["Dy", "2i", 0.3706, 0.2808, 0.8672], ["Si", "2i", 0.1434, 0.8742, 0.1191], ["Si", "2i", 0.1557, 0.3505, 0.6157], ["Si", "2i", 0.3773, 0.7746, 0.9048], ["Si", "2i", 0.4886, 0.8341, 0.6747], ["O", "2i", -0.0012, 0.8347, 0.4181], ["O", "2i", 0.0018, 0.5123, 0.6856], ["O", "2i", 0.0379, 0.2715, 0.9254], ["O", "2i", 0.0731, 0.0831, 0.1878], ["O", "2i", 0.2271, 0.5952, 0.8762], ["O", "2i", 0.2303, 0.4153, 0.4954], ["O", "2i", 0.2868, 0.7188, 0.1869], ["O", "2i", 0.2872, 0.9259, 0.0105], ["O", "2i", 0.3007, 0.7922, 0.5937], ["O", "2i", 0.3501, 0.2896, 0.6857], ["O", "2i", 0.3548, 0.0115, 0.3744], ["O", "2i", 0.3798, 0.3614, 0.2883], ["O", "2i", 0.4012, 0.9314, 0.8049], ["O", "2i", 0.4148, 0.3284, 0.0536]], "relaxed_in": "r²SCAN", "starting_structure": "a measured one from the Crystallography Open Database"}, "ground_state": {"method": "r²SCAN", "program": "our DFT code", "energy_above_hull_meV_per_atom": 0, "magnetic_order_without_4f_moments": "none"}, "notes_on_the_results": {"notes": ["In 10²¹ V/m², Vzz comes out as −12.1 (asymmetry 0.82) at Dy1, −22.0 (asymmetry 0.57) at Dy2, +29.3 (asymmetry 0.59) at Dy3 and −25.6 (asymmetry 0.72) at Dy4. That isn't given as a value, since the 4f electrons are frozen as a round shell, which leaves out their own gradient.", "By Löwdin's projections, O13's p orbital along the axis of Vzz holds 1.60 electrons, and the two across it 1.77 each on average; O4's p orbital along the axis of Vzz holds 1.62 electrons, and the two across it 1.75 each on average; O8's p orbital along the axis of Vzz holds 1.59 electrons, and the two across it 1.79 each on average. These counts move charge from anions to cations, so they compare only between sites with like neighbours, and to about 0.03 electron. In our tests an imbalance of under 0.2 electron followed the gradient poorly.", "Where the asymmetry is near 1, Vzz's sign and axis say little."]}, "run_times": {"this_property": ["Our DFT code, r²SCAN single point with electric field gradients (44 atoms, 90 k-points): 23 s on 16 vCPUs (AMD EPYC).", "Our DFT code, r²SCAN single point (44 atoms, 90 k-points): 50 s on 16 vCPUs (AMD EPYC).", "Together these used 19 vCPU-minutes."]}}